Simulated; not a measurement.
{"formula": "Nd(HCO2)3", "space_group": "R3m", "property": "refractive index and optical absorption", "method": {"name": "r²SCAN by independent particles, moved to HSE06's gap, without excitons, local fields, phonons or spin–orbit coupling", "program": "our DFT code"}, "notes": ["The 4f electrons of Nd are held in the core, so every transition from or to them is missing, and the real crystal can absorb light below these onsets.", "The onsets share the error of HSE06's gap. In our tests on 19 crystals other than halides to which it gave over 6 eV, HSE06 missed the measured gap, mostly an edge of absorption, by 0.65 eV on average, and was usually too narrow.", "Coordinates of k are in the reciprocal axes of the conventional cell.", "The remaining notes are on the crystal's structure and ground state.", "Nd is calculated as trivalent, with its 4f electrons held in the core, so their moment and levels are left out. Its PAW file is pslibrary's, regenerated with an added f projector that was set by agreement with VASP.", "The gap in r²SCAN is usually too narrow, but the 4f levels that are left out, above all Pr's and Tb's, can really lie inside a wide gap, and make the real one narrower still."], "values": {"refractive_index_at_long_wavelengths": 1.7, "electronic_permittivity": 2.88, "refractive_index_at_589_nm": 1.72, "refractive_index_at_589_nm_by_polarisation": {"across c": 1.72, "along c": 1.7}, "birefringence_at_long_wavelengths": 0.016, "birefringence_at_589_nm": 0.019, "abbe_number": 53, "onset_of_direct_absorption_at_1_per_μm_eV": 6.23, "onset_above_band_gap_eV": 0.19, "onset_of_direct_absorption_at_10_per_μm_eV": 7.06, "direct_absorption_at_589_nm_per_μm": 0, "efficiency_of_an_ideal_solar_cell_0.5_μm_thick_by_direct_absorption_percent": 0.0}, "structure": {"cell": {"a": 10.588, "c": 4.082}, "sites": [["Nd", "3a", 0, 0, 0], ["H", "9b", 0.1613, 0.8387, 0.4634], ["C", "9b", 0.1802, 0.8198, 0.2082], ["O", "9b", 0.1339, 0.8661, 0.983], ["O", "9b", 0.2485, 0.7515, 0.1628]], "relaxed_in": "r²SCAN", "starting_structure": "a measured one from the Crystallography Open Database"}, "ground_state": {"method": "r²SCAN", "program": "our DFT code", "energy_above_hull_meV_per_atom": 122, "magnetic_order_without_4f_moments": "none"}, "notes_on_the_results": {"notes": ["Every transition is moved up by 1.31 eV, which makes the least direct gap 6.04 eV, as in HSE06. That is also its band gap.", "The transition across r²SCAN's least direct gap, at the zone-boundary point k = (0, 1, 0.5), is weak: its Kane energy 2|p|²/m is 0.19 eV, as a mean over polarisations (0.18 across c and 0.21 along c). Several states lie at each end, and the Kane energy is summed over those at one end. The first transition at that point whose mean Kane energy is 1 eV or more lies 0.94 eV higher.", "Some polarisation reaches 1 per μm at 6.14 eV, and at 6.32 eV all of them do, a spread of 0.18 eV. By axis, it is first reached at 6.32 eV across c and 6.14 eV along c.", "Up to 13 eV, the mean ε₂, smoothed, has peaks of 3.8 at 7.8 eV, 2.8 at 8.9 eV, 3.2 at 10.1 eV and 2.8 at 11.2 eV."], "on_the_method": {"known_error": "We have no test with 4f electrons held in the core, and in our tests on 54 other crystals with direct gaps over 1.2 eV, it missed the refractive index measured below the gap by 3% on average."}}, "run_times": {"this_property": ["Our DFT code, HSE06 single point with band energies (13 atoms, 45 k-points, bands at 2 k-points): 24 s on 16 vCPUs (AMD EPYC).", "Our DFT code, r²SCAN single point with independent-particle optics, 2 runs (13 atoms, 135 k-points): 12 s (1 k-point for the optics, 28 empty bands) and 2.0 min (38 empty bands) on 4 vCPUs (AMD EPYC).", "Together these used 15 vCPU-minutes."]}}